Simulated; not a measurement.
{"step": "Al(CH3CH(CH2)CH3)* → Al* + CH3CH(CH2)CH3*", "abbreviations": {"CH3CH(CH2)CH3": "isobutyl, C4H9"}, "face": "RuAl(110)", "about": "Part of a network of reactions for the thermal atomic layer deposition of RuAl on itself. The slab was cut from the crystal at rev-vdW-DF2's lattice (a = 2.993 Å), and is 6.3 Å thick, with its lowest 50% of atoms held and Al and Ru outermost. In rev-vdW-DF2 its surface energy is 42% above that of the lowest face that was tried, (100), at chemical potentials midway between those of the film's equilibria with its two neighbouring solids. In rev-vdW-DF2's tests of this slab with Cl, CO and an adatom, a finer k-mesh than the energies' moved an energy of adsorption by up to 0.007 eV (0.4%), a wider cell (where the site was the same) by 0.01 eV (0.6%), and more held layers by 0.05 eV (2.7%), where the percentages are of those energies' mean size. The clean slab has no moment in rev-vdW-DF2, but r²SCAN+rVV10 has a magnetic state that is 1 meV an atom lower, which isn't used.", "method": "Plane-wave PAW DFT in our DFT code. rev-vdW-DF2 made the structures and vibrations, from starts that learned potentials proposed, and r²SCAN+rVV10, optB88-vdW and RPBE are single points on those structures. optB88-vdW is close kin to rev-vdW-DF2, so their agreement shows little, and RPBE has no dispersion, so it binds large fragments too weakly. A star marks what is adsorbed. Each fragment is alone in its cell on a clean face, where a film that grows is crowded and rough. Energies are electronic, with no zero-point energy unless they say so. The slab is Al32Ru32, with its lowest 32 atoms held, in a cell of 1.01 nm² by 25 Å, with a dipole correction. Its k-mesh is 2×2 shifted for structures and 3×3 for energies, which are extrapolated from a Gaussian smearing of 0.2 eV. Each energy had a search for lower electronic states. rev-vdW-DF2's also tested for a magnet, and the other methods have spin only where it found one. Wavenumbers are with the slab held still, so by the reduced mass the stretch of a bond to one of its atoms is too low, by up to about half where that atom is much the lighter. Reactants and products are each at their lowest found, and apart, from runs that aren't among those timed here. Atoms count as bonded within 1.22 times the sum of their covalent radii plus 0.1 Å, and hollows of different stacking aren't told apart.", "search": "The learned potential PET-MAD began 18 scans and 40 guesses with the bonds half made, and refined the lowest, which it also tried at 24 other places. Another learned potential climbed from 32 copies of the lowest tops. DFT tried 3 of the lowest paths, and a lower one may exist. Moves between sites and conformers are taken to be faster than the step. One calculator jumped between all these structures, which is the likely cause of any warning on its trajectory's energy.", "known_errors": ["Against 15 barriers of small molecules on Ru, Rh, Ir and NiAl, derived from measurements (three are those of functionals that match molecular beams, one of them RPBE), the mean absolute error was 0.41 eV (46% of the mean size) in rev-vdW-DF2, 0.50 (55%) in r²SCAN+rVV10, 0.35 (39%) in optB88-vdW and 0.16 (18%) in RPBE. On average rev-vdW-DF2 put the 7 from the gas 0.56 eV (77%) too low, the 5 splittings on the surface 0.29 eV (31%) too low and the 3 recombinations 0.28 eV (22%) too high. In rev-vdW-DF2, 29 differences between them of over 0.2 eV (0.87 on average) were 58% off, and 86% had the right sign. So rev-vdW-DF2 missed our pass mark (0.2 eV and 25%, with differences under 50% off and 85% right in sign). RPBE met it. Trends between faces are barely tested. No measured case had a halogen, a precursor or a large ligand, or was on Mo or a silicide.", "In all 26 whole reactions that were checked against tabulated enthalpies (of metal halides, carbonyls and RuO₄), all four methods put the way from the gaseous precursor to the film too far uphill, by a mean 1.6 to 1.9 eV a molecule (47% to 57% of the mean size). Their spread doesn't show this error, and how it's shared among the steps is unknown.", "A random 162 steps were searched again on PET-MAD alone, about three times as hard and from another seed. In rev-vdW-DF2 its top was over 0.1 eV lower (about 14% of a typical barrier) in 24, and that much higher in 11. Only 10 of the lower ones were converged saddles that lead to the products, and those were at most 0.5 eV lower.", "As a test of the program alone, VASP made r²SCAN+rVV10 single points on the same structures for 1099 steps of smaller fragments without spin. Its barriers differed from our DFT code's by a mean 0.004 eV (0.6% of their mean size), and by at most 0.03."], "outcome": "The top is a saddle that was converged on DFT's forces, with a negative curvature along its mode. DFT relaxations from its two sides gave the structures before and after it. Those could stop at 0.05 eV/Å, so either may be a shelf and no true minimum.", "top_above_the_reactants_eV": {"rev-vdW-DF2": 0.85, "r²SCAN+rVV10": 0.93, "optB88-vdW": 0.93, "RPBE": 1.26, "range": "0.41 eV, 41% of their mean size (0.08 eV without RPBE)"}, "reaction_energy_eV": {"rev-vdW-DF2": 0.07, "r²SCAN+rVV10": 0.02, "optB88-vdW": 0.25, "RPBE": 0.7, "range": "0.68 eV, 262% of their mean size (0.23 eV without RPBE)", "signs": "too near zero to tell"}, "rates": {"about": "By transition-state theory, at kT/h over the highest in free energy of the top and the two sides, with no tunnelling, diffusion or count of equivalent paths. Where two fragments meet, a constant is per site, and is to be multiplied by both coverages. The adsorbate's atoms vibrate harmonically on a rigid slab, with imaginary modes and those under 50 cm⁻¹ raised to that, which understates the entropy of what is loosely bound.", "°C": [200, 300, 400], "forward": {"rev-vdW-DF2_zero_point_change_to_the_top_eV": -0.07, "rev-vdW-DF2_prefactor_over_the_top_at_300_°C_per_s": "1.7e+12", "log10_rate_constant_per_s": {"rev-vdW-DF2": [3.9, 5.4, 6.4], "r²SCAN+rVV10": [3.0, 4.6, 5.8], "optB88-vdW": [3.0, 4.6, 5.8], "RPBE": [-0.5, 1.7, 3.3], "range": [4.4, 3.7, 3.1], "range_without_RPBE": [0.9, 0.8, 0.6]}}, "backward": {"rev-vdW-DF2_zero_point_change_to_the_top_eV": 0.01, "rev-vdW-DF2_prefactor_over_the_top_at_300_°C_per_s": "2.1e+13", "log10_rate_constant_per_s": {"rev-vdW-DF2": [4.9, 6.4, 7.5], "r²SCAN+rVV10": [3.4, 5.2, 6.4], "optB88-vdW": [5.9, 7.2, 8.2], "RPBE": [7.3, 8.4, 9.1], "range": [3.9, 3.2, 2.7], "range_without_RPBE": [2.5, 2.0, 1.8]}}}, "in_rev-vdW-DF2": {"apart": {"Al(CH3CH(CH2)CH3)*": "Al to 2 Al and 2 Ru", "Al*": "Al to 2 Al and 2 Ru", "CH3CH(CH2)CH3*": "C to 1 Al and 2 Ru; H to 1 Ru (×2); C to 1 Ru"}, "along_the_path": {"before": {"eV_against_the_top_on_the_structures_mesh": -0.49, "parting_Al1–C2_Å": 1.99, "bonded": "Al to 2 Al and 2 Ru; H to 1 Ru"}, "top": {"eV_against_the_top_on_the_structures_mesh": 0.0, "parting_Al1–C2_Å": 2.51, "bonded": "Al to 2 Al and 2 Ru; C to 1 Ru"}, "after": {"eV_against_the_top_on_the_structures_mesh": -0.33, "parting_Al1–C2_Å": 3.31, "bonded": "Al to 2 Al and 2 Ru; C to 2 Ru; H to 1 Ru"}}, "at_the_top": {"bonds_to_the_slab_Å": {"Al1–Ru(s)": [2.38, 2.39], "Al1–Al(s)": [2.81, 2.85], "C2–Ru(s)": [2.3]}, "own_bonds_Å": {"Al1–C2": 2.51, "C2–C5": 1.54, "C5–C7": 1.53, "C5–C11": 1.53}, "bader_charge_e": 0.74, "bader_charges_e": {"Al1": 1.16, "C2": -0.35, "C5": 0.07, "C7": -0.01, "C11": 0.02}, "work_function_eV": {"clean": 4.91, "with_it": 4.18}, "d_band_centre_of_the_bonded_atoms_when_clean_eV": -0.83, "largest_move_of_a_slab_atom_Å": 0.2, "wavenumbers_cm-1": "167i 34 52 67 139 161 208 237 245 273 307 360 392 501 547 796 887 900 937 976 1036 1121 1140 1167 1272 1300 1333 1341 1362 1411 1434 1442 1448 2531 2807 2839 2858 2926 2942 2984 2991 2998", "structure_Å": "Al1 0.00 0.00 1.85; C2 -1.58 -1.90 2.28; H3 -1.95 -2.93 1.99; H4 -0.76 -2.16 2.97; C5 -2.71 -1.24 3.10; H6 -3.53 -0.94 2.41; C7 -2.27 0.02 3.83; H8 -3.09 0.44 4.43; H9 -1.97 0.83 3.13; H10 -1.43 -0.19 4.52; C11 -3.31 -2.26 4.08; H12 -3.69 -3.14 3.54; H13 -2.55 -2.60 4.80; H14 -4.14 -1.82 4.65; Al(s) -1.75 1.21 -0.04; Al(s) 1.67 -1.23 -0.04; Ru(s) 0.86 1.26 0.03; Ru(s) -0.99 -1.32 0.13"}}, "run_times": ["a search for a fragment's poses with the learned potential PET-MAD (78 atoms): 725 s on 16 vCPUs (AMD EPYC).", "a search for a step's saddles with the learned potential PET-MAD (78 atoms): 1,292 s on 16 vCPUs (Intel Xeon).", "rev-vdW-DF2 search for a saddle and its ends in our DFT code, with the learned potential PET-MAD choosing the steps (78 atoms): 562 s on 16 vCPUs (AMD EPYC).", "rev-vdW-DF2 relaxation of a slab in our DFT code (64 atoms): 22 s on 16 vCPUs (AMD EPYC).", "rev-vdW-DF2 single point on a slab in our DFT code, with a search for lower electronic states, 3 runs (64 to 78 atoms): 15 to 615 s each on 16 vCPUs (AMD EPYC, Intel Xeon).", "r²SCAN+rVV10 single point on a slab in our DFT code, with a search for lower electronic states, 2 runs (64 to 78 atoms): 84 to 202 s each on 16 vCPUs (AMD EPYC, Intel Xeon).", "optB88-vdW single point on a slab in our DFT code, with a search for lower electronic states, 2 runs (64 to 78 atoms): 29 to 110 s each on 16 vCPUs (AMD EPYC, Intel Xeon).", "RPBE single point on a slab in our DFT code, with a search for lower electronic states, 2 runs (64 to 78 atoms): 24 to 41 s each on 16 vCPUs (AMD EPYC, Intel Xeon).", "searches for saddles and their ends with a learned potential, and not DFT (78 atoms): 35 s on one shared H100.", "rev-vdW-DF2 force constants of an adsorbate by finite differences in our DFT code, 3 runs (78 atoms): 598 to 828 s each on 16 vCPUs (Intel Xeon)."]}